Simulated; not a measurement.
{"formula": "NbFeSb", "space_group": "F-43m", "property": "sound speeds, the Debye temperature, and rough estimates of the thermal conductivity", "method": {"name": "Christoffel's equation for sound, starting from the crystal as relaxed in revPBE", "program": "dft", "run_in": "revPBE", "by_quantity": ["Debye temperature, longitudinal speed of sound, transverse speed of sound: revPBE, from the elastic constants"], "in_general": "The elastic constants, from strained cells in the ground state's own method, give the speeds and the Debye temperature. Cahill's model gives the conductivity of a glass, and Slack's formula a rough one for the crystal, with no scattering calculated and the anharmonicity guessed from Poisson's ratio. In our test on 51 measured crystals, with r²SCAN's elastic constants, Slack's was typically off by a factor of 2.6, either way. The ground state's own program gives the stresses. Our own scripts fit the elastic constants to them, and apply the published formulas."}, "values": {"longitudinal_sound_speed_of_a_polycrystal_in_km/s": 5.61, "shear_sound_speed_of_a_polycrystal_in_km/s": 3.05, "Debye_mean_of_the_sound_speeds_in_km/s": 3.39, "highest_sound_speed_in_any_direction_in_km/s": 5.99, "lowest_sound_speed_in_any_direction_in_km/s": 2.76, "acoustic_impedance_of_a_polycrystal_in_MRayl": 47.1, "Debye_temperature_from_the_elastic_constants_in_K": 386, "least_lattice_thermal_conductivity_at_300_K_by_Cahill's_model_in_W/(m_K)": 0.85, "lattice_thermal_conductivity_at_300_K_by_Slack's_formula_in_W/(m_K)": 23.2}, "structure": {"cell": {"a": 5.984}, "sites": [["Nb", "4a", 0, 0, 0], ["Fe", "4c", 0.25, 0.25, 0.25], ["Sb", "4b", 0.5, 0.5, 0.5]], "relaxed_in": "revPBE", "starting_structure": "a calculated one from the Materials Project"}, "notes_on_the_results": {"notes": ["Sound, from the elastic constants by the DFT code's revPBE: in a polycrystal 5.61 km/s lengthwise and 3.05 in shear, from a bulk modulus of 160 GPa, a shear modulus of 78.2 GPa and a density of 8.39 g/cm³. Its acoustic impedance is 47.1 MRayl.", "The three waves' speeds in km/s are 5.99, 2.76 and 2.76 along a. Over all directions they range from 2.76 to 5.99.", "Debye temperature: 386 K, from a mean speed of 3.39 km/s, which is over the single crystal's directions and weights the slowest waves most.", "Cahill's model gives 0.85 W/(m K) at 300 K for the conductivity that its lattice would have as a glass, which is roughly the least that it could have.", "Slack's formula gives 23 W/(m K) at 300 K, for 3 atoms in the primitive cell and a Grüneisen parameter of 1.71, which is only guessed from Poisson's ratio, 0.29. No scattering of phonons was calculated."]}, "run_times": {"this_calculation": ["revPBE relaxation in a fixed cell for the elastic constants, 2 runs (3 atoms, 1,024 k-points, 3 steps): 11 to 16 s each on 4 vCPUs."]}}